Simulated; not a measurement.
{"formula": "V7Au", "space_group": "I4/mmm", "property": "magnetic ground state among collinear orders", "method": {"name": "r²SCAN", "program": "dft", "known_error": "On metals of V to Ni other than oxides and halides in our tests, it told rightly whether a magnet has a net moment or is an antiferromagnet in 82 of 96, made strong magnets' net moments 14% too large on average, and gave moments to 13 of 22 that have no magnetic order. Its competing phases and elements may have used any of our builds. Put on one zero, their energies agreed within 0.13 meV per atom in nine of ten, but about one magnetic run in fifty ended in another state."}, "notes": ["The moments are spins alone, and a site's is that within a sphere whose radius is about 0.4 of its atom's shortest bond.", "A label such as V2 counts that element's sites, in the structure's order.", "The values with spin–orbit coupling rest on a further run, with no atom moved and the spins started along c. All the others leave it out.", "Plain r²SCAN's moments in the antiferromagnetic metals that we tested were about right where the measured ones are large, but 1 to 2 μB too high where those are about 2 μB or less. Plain r²SCAN also gives moments, small or large, to many metals that have no magnetic order."], "caution": "Some of these results are doubtful; see the notes after them.", "values": {"magnetic_order": "antiferromagnetic", "kind_of_order_is_decided_in_this_method": false, "net_moment_μB_per_formula_unit": 0.0, "site_moments_μB": {"V2": [0.18, -0.18], "V3": [0.34, -0.34]}, "with_spin_orbit": {"sizes_of_spin_moments_μB": {"V": {"from": 0.0, "to": 0.35}}}, "without_it_on_the_same_k_points": {"sizes_of_spin_moments_μB": {"V": {"from": 0.0, "to": 0.36}}}, "list_of_orders": [{"order": "the ground state's order (spins opposed in all of the V2–V3 pairs at 2.52 Å and all of the V3–V3 pairs at 2.85 Å)", "energy_meV_per_magnetic_atom": -0.5}, {"order": "spins opposed in all of the V3–V3 pairs at 2.85 Å (0.4 μB on only 2/3 of the V)", "energy_meV_per_magnetic_atom": -0.2}, {"order": "no moments", "energy_meV_per_magnetic_atom": 0}]}, "structure": {"cell": {"a": 4.24, "c": 12.141}, "sites": [["V", "2a", 0, 0, 0], ["V", "4e", 0, 0, 0.2449], ["V", "8g", 0, 0.5, 0.1325], ["Au", "2b", 0, 0, 0.5]], "relaxed_in": "r²SCAN", "starting_structure": "a calculated one from the Alexandria database"}, "ground_state": {"method": "r²SCAN", "program": "dft", "energy_above_hull_meV_per_atom": 21}, "notes_on_the_results": {"notes": ["By their coarse meshes of k-points, the list's energies can be several meV off.", "Another structure of this formula, one built by analogy with a form of V₆AuGa, in space group Pm-3, lies 20 meV per atom below the crystal.", "The magnetic order is undecided, since the lowest states are too close to rank with confidence. The values are for one of them. Spins are opposed in all of the V2–V3 pairs at 2.52 Å and in none at 2.59 Å. DFT often gives a metal weak moments that the real one lacks, so this one's may not be real.", "This is the lowest state found from nine collinear starts. The list's distances and energies, per magnetic atom, are from rougher runs with fewer k-points, on the structure relaxed from parallel spins. With the full k-points, and relaxed only where that promised a gain, this state lies 0.6 meV per magnetic atom below the state without moments. Relaxing this order promised next to no gain, so its structure is the one to which the parallel start relaxed. The atoms that count as magnetic here are 6/7 of the V."]}}